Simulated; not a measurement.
{"formula": "SrZr6O2F22", "space_group": "P6_3mc", "property": "spin–orbit splittings at the band edges", "method": {"name": "r²SCAN with spin–orbit coupling", "program": "dft", "known_error": "In our tests on 11 semiconductors with no atom heavier than tellurium, r²SCAN's split-off energies were typically 5% under the measured ones (in Carrier and Wei, arXiv:cond-mat/0403409), while its gaps are usually too narrow, and its spin splittings have had only one test against measurement (Sakano et al., arXiv:1205.3005)."}, "notes": ["The bands, and so the gap, were made self-consistent with spin–orbit coupling, with no atom moved.", "The remaining notes are on the crystal's structure and ground state.", "The gap of a halide in r²SCAN is typically 25 to 35% too narrow, by our tests."], "structure": {"cell": {"a": 7.51, "c": 15.03}, "sites": [["Sr", "2b", "1/3", "2/3", 0.0069], ["Zr", "6c", 0.1731, 0.8269, 0.3751], ["Zr", "6c", 0.1791, 0.8209, 0.652], ["O", "2b", "1/3", "2/3", 0.3535], ["O", "2b", "1/3", "2/3", 0.6772], ["F", "2a", 0, 0, 0.3074], ["F", "6c", 0.1135, 0.8865, 0.118], ["F", "6c", 0.1244, 0.8756, 0.9275], ["F", "6c", 0.1971, 0.8029, 0.5148], ["F", "6c", 0.4918, 0.5082, 0.1143], ["F", "6c", 0.493, 0.507, 0.9114], ["F", "12d", 0.0019, 0.331, 0.7635]], "relaxed_in": "r²SCAN", "starting_structure": "a guess, made by putting other elements into another crystal's structure, and relaxing or resizing it with learned potentials"}, "values": {"r²SCAN_gap_without_the_coupling_eV": 5.5, "r²SCAN_gap_with_the_coupling_eV": 5.49, "valence_top_at": "H", "conduction_bottom_at": "H", "valence_spin_splitting_meV": 0, "conduction_spin_splitting_meV": 0}, "ground_state": {"method": "r²SCAN", "program": "dft", "energy_above_hull_meV_per_atom": 0, "magnetic_order": "none"}, "notes_on_the_results": {"notes": ["Without the coupling, neither edge is a threefold level that lies clear of the other bands, so no split-off energy is given.", "Spins at the valence edge: the band's two branches lie within 1 meV of each other. The edge is a valley away from the k-points at which time reversal makes them meet, so it has no linear coefficient.", "Spins at the conduction edge: the band's two branches lie within 1 meV of each other. The edge is a valley away from the k-points at which time reversal makes them meet, so it has no linear coefficient."]}, "run_times": {"this_property": ["r²SCAN+SOC single point with band energies (62 atoms, 18 k-points, with a search for the band edges over many further k-points): 5.3 min on 16 vCPUs (AMD EPYC)."]}}